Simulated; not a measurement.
{"formula": "C13H20BrNO4", "space_group": "P-1", "property": "electric field gradients and quadrupole couplings", "method": {"name": "r²SCAN+rVV10", "program": "dft", "known_error": "In our tests on 74 crystals, 83 quadrupole couplings of various elements lay typically 10% from the measured ones, and within 25% four times in five, though small ones can be far off."}, "notes": ["The gradients are for atoms at rest. Vzz is the tensor's principal value of largest size. A coupling is the size of eQVzz/h, for the isotope's tabulated quadrupole moment Q (Stone, IAEA, INDC(NDS)-0833, 2021). A site's number counts its element's sites in the structure's order.", "Our tests had no ²H, and no ¹⁴N in a molecule. Where water or a CH₃, NH₃ or NH₄ group turns, a measured coupling is an average, and can be far smaller.", "The remaining notes are on the crystal's structure and ground state.", "In a crystal of molecules, the gap in r²SCAN+rVV10 was typically 35 to 45% narrower than by G₀W₀ in our tests."], "caution": "Some of these results are doubtful; see the notes after them.", "values": {"sites": {"C1": {"Vzz_1e21_V_per_m2": 2.35, "asymmetry": 0.68}, "C2": {"Vzz_1e21_V_per_m2": 3.26, "asymmetry": 0.9}, "C3": {"Vzz_1e21_V_per_m2": 5.15, "asymmetry": 0.18}, "C4": {"Vzz_1e21_V_per_m2": -2.12, "asymmetry": 0.96}, "C5": {"Vzz_1e21_V_per_m2": 3.72, "asymmetry": 0.41}, "C6": {"Vzz_1e21_V_per_m2": 3.0, "asymmetry": 0.11}, "C7": {"Vzz_1e21_V_per_m2": 0.86, "asymmetry": 0.71}, "C8": {"Vzz_1e21_V_per_m2": 0.63, "asymmetry": 0.98}, "C9": {"Vzz_1e21_V_per_m2": 0.8, "asymmetry": 0.44}, "C10": {"Vzz_1e21_V_per_m2": 5.35, "asymmetry": 0.05}, "C11": {"Vzz_1e21_V_per_m2": 2.87, "asymmetry": 0.58}, "C12": {"Vzz_1e21_V_per_m2": 0.62, "asymmetry": 0.06}, "C13": {"Vzz_1e21_V_per_m2": -0.46, "asymmetry": 0.75}, "H1": {"Vzz_1e21_V_per_m2": 2.82, "asymmetry": 0.04, "isotope": "2H", "quadrupole_coupling_size_MHz": 0.195, "highest_NQR_line_MHz": 0.148}, "H2": {"Vzz_1e21_V_per_m2": 2.97, "asymmetry": 0.04, "isotope": "2H", "quadrupole_coupling_size_MHz": 0.205, "highest_NQR_line_MHz": 0.156}, "H3": {"Vzz_1e21_V_per_m2": 2.84, "asymmetry": 0.02, "isotope": "2H", "quadrupole_coupling_size_MHz": 0.196, "highest_NQR_line_MHz": 0.148}, "H4": {"Vzz_1e21_V_per_m2": 2.7, "asymmetry": 0.03, "isotope": "2H", "quadrupole_coupling_size_MHz": 0.187, "highest_NQR_line_MHz": 0.141}, "H5": {"Vzz_1e21_V_per_m2": 2.92, "asymmetry": 0.02, "isotope": "2H", "quadrupole_coupling_size_MHz": 0.202, "highest_NQR_line_MHz": 0.152}, "H6": {"Vzz_1e21_V_per_m2": 2.83, "asymmetry": 0.03, "isotope": "2H", "quadrupole_coupling_size_MHz": 0.196, "highest_NQR_line_MHz": 0.148}, "H7": {"Vzz_1e21_V_per_m2": 3.63, "asymmetry": 0.16, "isotope": "2H", "quadrupole_coupling_size_MHz": 0.251, "highest_NQR_line_MHz": 0.198}, "H8": {"Vzz_1e21_V_per_m2": 2.83, "asymmetry": 0.04, "isotope": "2H", "quadrupole_coupling_size_MHz": 0.195, "highest_NQR_line_MHz": 0.148}, "H9": {"Vzz_1e21_V_per_m2": 2.73, "asymmetry": 0.04, "isotope": "2H", "quadrupole_coupling_size_MHz": 0.189, "highest_NQR_line_MHz": 0.143}, "H10": {"Vzz_1e21_V_per_m2": 2.67, "asymmetry": 0.06, "isotope": "2H", "quadrupole_coupling_size_MHz": 0.185, "highest_NQR_line_MHz": 0.141}, "H11": {"Vzz_1e21_V_per_m2": 2.82, "asymmetry": 0.03, "isotope": "2H", "quadrupole_coupling_size_MHz": 0.195, "highest_NQR_line_MHz": 0.148}, "H12": {"Vzz_1e21_V_per_m2": 2.76, "asymmetry": 0.02, "isotope": "2H", "quadrupole_coupling_size_MHz": 0.19, "highest_NQR_line_MHz": 0.144}, "H13": {"Vzz_1e21_V_per_m2": 2.86, "asymmetry": 0.04, "isotope": "2H", "quadrupole_coupling_size_MHz": 0.197, "highest_NQR_line_MHz": 0.15}, "H14": {"Vzz_1e21_V_per_m2": 2.82, "asymmetry": 0.04, "isotope": "2H", "quadrupole_coupling_size_MHz": 0.195, "highest_NQR_line_MHz": 0.148}, "H15": {"Vzz_1e21_V_per_m2": 2.73, "asymmetry": 0.03, "isotope": "2H", "quadrupole_coupling_size_MHz": 0.189, "highest_NQR_line_MHz": 0.143}, "H16": {"Vzz_1e21_V_per_m2": 2.81, "asymmetry": 0.05, "isotope": "2H", "quadrupole_coupling_size_MHz": 0.194, "highest_NQR_line_MHz": 0.148}, "H17": {"Vzz_1e21_V_per_m2": 2.79, "asymmetry": 0.04, "isotope": "2H", "quadrupole_coupling_size_MHz": 0.193, "highest_NQR_line_MHz": 0.147}, "H18": {"Vzz_1e21_V_per_m2": 2.57, "asymmetry": 0.02, "isotope": "2H", "quadrupole_coupling_size_MHz": 0.178, "highest_NQR_line_MHz": 0.134}, "H19": {"Vzz_1e21_V_per_m2": 2.84, "asymmetry": 0.03, "isotope": "2H", "quadrupole_coupling_size_MHz": 0.196, "highest_NQR_line_MHz": 0.149}, "H20": {"Vzz_1e21_V_per_m2": 2.71, "asymmetry": 0.03, "isotope": "2H", "quadrupole_coupling_size_MHz": 0.187, "highest_NQR_line_MHz": 0.142}, "O1": {"Vzz_1e21_V_per_m2": -13.9, "asymmetry": 0.3, "isotope": "17O", "quadrupole_coupling_size_MHz": 8.6, "highest_NQR_line_MHz": 2.54}, "O2": {"Vzz_1e21_V_per_m2": -15.1, "asymmetry": 0.14, "isotope": "17O", "quadrupole_coupling_size_MHz": 9.37, "highest_NQR_line_MHz": 2.8}, "O3": {"Vzz_1e21_V_per_m2": 15.9, "asymmetry": 0.37, "isotope": "17O", "quadrupole_coupling_size_MHz": 9.83, "highest_NQR_line_MHz": 2.87}, "O4": {"Vzz_1e21_V_per_m2": -16.6, "asymmetry": 0.94, "isotope": "17O", "quadrupole_coupling_size_MHz": 10.3, "highest_NQR_line_MHz": 2.74}, "N": {"Vzz_1e21_V_per_m2": -8.15, "asymmetry": 0.14, "isotope": "14N", "quadrupole_coupling_size_MHz": 4.03, "highest_NQR_line_MHz": 3.16}, "Br": {"Vzz_1e21_V_per_m2": 67.8, "asymmetry": 0.02, "Vzz_axis": "towards a neighbouring C", "isotope": "79Br", "quadrupole_coupling_size_MHz": 506, "highest_NQR_line_MHz": 253}}}, "structure": {"cell": {"a": 8.654, "b": 9.003, "c": 10.426, "alpha": 103.79, "beta": 112.41, "gamma": 102.16}, "sites": [["C", "2i", 0.0247, 0.4155, 0.2093], ["C", "2i", 0.0544, 0.532, 0.3488], ["C", "2i", 0.1266, 0.0231, 0.9001], ["C", "2i", 0.1397, 0.3376, 0.5811], ["C", "2i", 0.1467, 0.6386, 0.8875], ["C", "2i", 0.2511, 0.5667, 0.8214], ["C", "2i", 0.2578, 0.0478, 0.5583], ["C", "2i", 0.2958, 0.1013, 0.0434], ["C", "2i", 0.3609, 0.234, 0.4373], ["C", "2i", 0.3673, 0.2153, 0.58], ["C", "2i", 0.3956, 0.6953, 0.814], ["C", "2i", 0.4432, 0.7375, 0.3021], ["C", "2i", 0.446, 0.2144, 0.0344], ["H", "2i", 0.0253, 0.9358, 0.9074], ["H", "2i", 0.1309, 0.3828, 0.1933], ["H", "2i", 0.1214, 0.0124, 0.4747], ["H", "2i", 0.1452, 0.9663, 0.8053], ["H", "2i", 0.2071, 0.726, 0.9987], ["H", "2i", 0.2243, 0.1967, 0.3528], ["H", "2i", 0.2465, 0.7556, 0.6549], ["H", "2i", 0.2597, 0.044, 0.6626], ["H", "2i", 0.27, 0.1665, 0.1319], ["H", "2i", 0.3152, 0.4954, 0.8825], ["H", "2i", 0.3148, 0.9584, 0.5229], ["H", "2i", 0.3378, 0.0036, 0.0756], ["H", "2i", 0.3666, 0.6143, 0.2821], ["H", "2i", 0.379, 0.8195, 0.3377], ["H", "2i", 0.3991, 0.3027, -0.012], ["H", "2i", 0.4308, 0.3596, 0.4572], ["H", "2i", 0.4282, 0.1583, 0.3972], ["H", "2i", 0.4392, 0.6282, 0.7396], ["H", "2i", 0.4433, 0.745, 0.1993], ["H", "2i", 0.4845, 0.1428, 0.9585], ["O", "2i", 0.0272, 0.2488, 0.458], ["O", "2i", 0.1945, 0.6067, 0.4606], ["O", "2i", 0.3047, 0.3376, 0.6502], ["O", "2i", 0.3295, 0.8095, 0.76], ["N", "2i", 0.1129, 0.4576, 0.6739], ["Br", "2i", 0.017, 0.1873, 0.8498]], "relaxed_in": "r²SCAN+rVV10", "starting_structure": "a measured one from the Crystallography Open Database"}, "ground_state": {"method": "r²SCAN+rVV10", "program": "dft", "energy_above_hull_meV_per_atom": 176, "magnetic_order": "none"}, "notes_on_the_results": {"notes": ["By Löwdin's projections, Br's p orbital along the axis of Vzz holds 1.27 electrons, and the two across it 1.96 each on average. These counts move charge from anions to cations, so they compare only between sites with like neighbours, and to about 0.03 electron. In our tests such counts followed large changes of a gradient, but not always those of about 10%.", "Where the asymmetry is near 1, Vzz's sign and axis say little."]}, "run_times": {"this_property": ["r²SCAN+rVV10 single point with electric field gradients (78 atoms, 72 k-points): 43 s on 16 vCPUs (Intel Xeon).", "r²SCAN+rVV10 single point (78 atoms, 72 k-points): 69 s on 16 vCPUs (Intel Xeon).", "Together these used 30 vCPU-minutes."]}}